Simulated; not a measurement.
{"formula": "Na2Ni(NH3)2(NH2)4", "space_group": "I4/m", "property": "spin–orbit splittings at the band edges", "method": {"name": "r²SCAN with spin–orbit coupling", "program": "dft", "known_error": "In our tests on 11 semiconductors with no atom heavier than tellurium, r²SCAN's split-off energies were typically 5% under the measured ones (in Carrier and Wei, arXiv:cond-mat/0403409), while its gaps are usually too narrow, and its spin splittings have had only one test against measurement (Sakano et al., arXiv:1205.3005)."}, "notes": ["The bands, and so the gap, were made self-consistent with spin–orbit coupling, with no atom moved.", "The crystal has an inversion, which with time reversal keeps every level twofold, so no band's spins are split."], "caution": "The crystal's structure or ground state is in some doubt; see the notes after the results.", "structure": {"cell": {"a": 8.73, "c": 10.426}, "sites": [["Na", "8h", 0.1273, 0.2156, 0], ["Ni", "4e", 0, 0, 0.1939], ["N", "8h", 0.2256, 0.4756, 0], ["N", "16i", 0.055, 0.7891, 0.1814], ["H", "8h", 0.147, 0.5618, 0], ["H", "16i", -0.0257, 0.716, 0.2173], ["H", "16i", -0.0066, 0.207, 0.4215], ["H", "16i", 0.146, 0.7693, 0.2401]], "relaxed_in": "r²SCAN+rVV10", "starting_structure": "a calculated one from the Materials Project"}, "values": {"r²SCAN_gap_without_the_coupling_eV": 2.0, "r²SCAN_gap_with_the_coupling_eV": 1.96, "valence_top_at": "Γ", "conduction_bottom_at": "Γ", "valence_spin_splitting_meV": 0, "valence_spin_splitting_coefficient_α_eV_Å": 0, "conduction_spin_splitting_meV": 0, "conduction_spin_splitting_coefficient_α_eV_Å": 0}, "ground_state": {"method": "r²SCAN+rVV10", "program": "dft", "energy_above_hull_meV_per_atom": 0, "magnetic_order": "none"}, "notes_on_the_results": {"notes": ["Without the coupling, neither edge is a threefold level that lies clear of the other bands, so no split-off energy is given.", "The remaining notes are on the crystal's structure and ground state.", "In our tests on crystals of molecules, so narrow a gap in r²SCAN+rVV10 was typically 40 to 50% narrower than HSE06's."]}, "run_times": {"this_property": ["r²SCAN single point (46 atoms, 3×3×3 k-mesh): 10 s on 4 vCPUs (AMD EPYC).", "r²SCAN single point (46 atoms, 108 k-points): 7 s on 16 vCPUs (AMD EPYC).", "r²SCAN single point with band energies, 2 runs (46 atoms, 3×3×3 k-mesh): 7 s (bands at 8 k-points) and 8 s (bands at 44 k-points) on 16 vCPUs (AMD EPYC).", "r²SCAN+SOC single point with band energies (46 atoms, 3×3×3 k-mesh, with a search for the band edges over many further k-points): 15 s on 16 vCPUs (AMD EPYC).", "Together these used 11 vCPU-minutes."]}}